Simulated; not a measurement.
{"formula": "Y2Ru3Zn", "space_group": "R-3m", "property": "orbital make-up of the electronic states", "method": {"name": "r²SCAN, with Löwdin's projections of the states", "program": "our DFT code", "known_error": "In our tests on 61 crystals, our DFT code and VASP agreed within 0.05 eV on a centre and 1 point on a share nine times in ten, but another choice of orbitals often changes a share by 10 to 60% of itself, and typically moves a centre by 0.1 eV, or by 0.3 for an early metal's d and 0.7 for a metal's p."}, "notes": ["Our DFT code projects the states on free atoms' orbitals, made orthogonal by Löwdin's method, and our own script averages over energy, so counts and shares are approximate.", "A shell's centre is the mean energy of the middle 80% of its filled states, over all its element's atoms, and its marks are the means around their 10% and 90% points. Its count includes its share of the bonds, so a formally empty shell has one too.", "In our tests against measurement (in arXiv:1505.05245 and arXiv:2007.11150), r²SCAN put the d states of Zn and Cd 1.6 to 3.2 eV too high.", "Energies are from the Fermi level, and states are counted down to −12 eV, or −17 for Y 4d and Zn 3d. A shell may have gaps between its marks, so its centre is a mean and needn't be a level. Weight in a distant band can pull a mark far out, and the centre too.", "Densities of states are of both spins, and are converged to about 5%, except beside narrow peaks and in dips. Those at the Fermi level are averaged over about 0.1 eV, so beside a steep edge they take in its tail.", "The rest of the states lies in shells that aren't named, such as most elements' outer s, or in no orbital, as between the atoms. Most metals' empty p shells aren't projected on, so their neighbours' counts and shares take in part of that weight.", "The d shell of Y is wide enough to take in part of the neighbours' states, so its weight in the filled states and at the Fermi level can be too high.", "The remaining notes are on the crystal's structure and ground state.", "r²SCAN can give a metal moments that are too large, or that the real one lacks, and can choose the wrong order."], "caution": "The crystal's structure or ground state is in some doubt; see the notes after the results.", "structure": {"cell": {"a": 5.342, "c": 12.947}, "sites": [["Y", "6c", 0, 0, 0.3769], ["Ru", "9d", 0.5, 0, 0.5], ["Zn", "3a", 0, 0, 0]], "relaxed_in": "r²SCAN", "starting_structure": "a calculated one from the Alexandria database"}, "values": {"filled_shells": {"Y 4d": {"electrons_per_atom": 2.2, "centre_eV": -2.26, "lower_mark_eV": -4.6, "upper_mark_eV": -0.5}, "Ru 4d": {"electrons_per_atom": 7.4, "centre_eV": -2.31, "lower_mark_eV": -4.1, "upper_mark_eV": -0.6}, "Zn 3d": {"electrons_per_atom": 9.9, "centre_eV": -7.29, "lower_mark_eV": -7.4, "upper_mark_eV": -7.1}}, "states_at_the_fermi_level_per_eV_per_atom": 0.57, "mean_states_per_eV_per_atom_in_ranges_from_the_fermi_level": {"−1.5 to 0 eV": 0.93, "−0.3 to 0 eV": 0.74, "0 to 0.3 eV": 0.55, "0 to 1.5 eV": 0.78}, "shares_at_the_fermi_level_percent": {"Ru 4d": 59, "Y 4d": 26, "Zn 3d": 1, "the rest": 15}, "states_at_the_fermi_level_per_eV_per_atom_of_its_element": {"Y 4d": 0.44, "Ru 4d": 0.67, "Zn 3d": 0.019}}, "ground_state": {"method": "r²SCAN", "program": "our DFT code", "energy_above_hull_meV_per_atom": 1, "magnetic_order": "ferromagnetic", "kind_of_order_is_decided_in_this_method": false}, "notes_on_the_results": {"notes": ["Within 1.5 eV of the Fermi level the density of states, per eV and atom and averaged over about 0.1 eV, is highest (1.21) at the lower end of that range. Within 1.5 eV of the Fermi level it is lowest (0.53) at +1.45 eV.", "The remaining notes are on the crystal's structure and ground state.", "The magnetic order is undecided, since the lowest states are too close to rank with confidence.", "The ground state leaves out spin–orbit coupling, which is strong on Ru, and can change or remove the moments, and with them the order and any gap."]}, "run_times": {"this_property": ["Our DFT code, r²SCAN single point with density of states (6 atoms, 8×8×8 k-mesh, 15×15×15 k-mesh for the density of states, spin-polarised): 27 s on 16 vCPUs (AMD EPYC)."]}}